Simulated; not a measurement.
{"formula": "In2O3", "space_group": "Ia-3", "property": "a dopant's or impurity's charge states, levels and formation energy", "of": {"defect": "interstitial Zn"}, "series": ["Guests between the atoms in In2O3 (Ia-3)", "Zn between the atoms in different crystals"], "results": {"r²SCAN": {"method": {"name": "r²SCAN supercell at one k-point, searched from several starting structures in PBEsol, corrected for its size, and set against HSE06's band edges, with the energies of the states that are stable or nearly so from a larger supercell of 160 atoms", "program": "VASP 6.6.1 for the supercells and the alignment of the band edges, and our DFT code for the host's permittivities, gap in HSE06 and competing phases, with our own scripts for the search, the relaxations and the size correction", "known_error": "As it's run here, against 10 measured levels of interstitials (all in Si or Ge), this method was 0.08 eV off on average, or 7% of the gap (18% at worst), where guessing mid-gap is 27% off. Any that it didn't find in the gap (2) count as at its edge. That passed our mark. The tests of the method as it's run here weren't blind: the calculation, and our rules for which values count, were refined after results on those cases had been seen, though nothing was fitted to them. Formation energies were checked only for 8 interstitial 3d metals in Si, and were 0.43 eV (16%) from measured ones on average, and mostly too low.", "formation_energies": "They are VASP's, all lowered by 0.11 eV, which is our DFT code's difference from it on single points at a charge of +2, each with its own elements. That is because VASP's PAW files here are lighter."}, "values": {"host_band_gap_in_HSE06_eV": 2.6, "stable_charges": [2, 1, 0], "further_charges_may_be_stable": true, "transition_levels": [{"charges": "+2/+1", "rests_on": "a hydrogen-like model with r²SCAN's band mass", "above_valence_band_eV": 2.5, "below_conduction_band_eV": 0.1, "kind": "shallow donor"}, {"charges": "+1/0", "rests_on": "a hydrogen-like model with r²SCAN's band mass", "above_valence_band_eV": 2.58, "below_conduction_band_eV": 0.03, "kind": "shallow donor"}], "formation_energy_with_fermi_level_at_valence_band_top_eV": {"+2": -3.13, "+1": -0.63, "0": 1.95}, "formation_energy_with_fermi_level_in_mid_gap_eV": -0.53, "growth_for_these_energies": {"favours_the_defect": "most", "chemical_potentials_from_elements_at_0_K_eV": {"Zn": -0.21}, "in_equilibrium_with": ["solid InO from Alexandria", "solid ZnO from the Materials Project"]}}, "bader_charges": {"method": "Bader's partition of r²SCAN's density in our DFT code, on VASP's structures and spins, in units of e. They are usually much smaller than formal charges.", "by_the_cell's_charge": {"+2": {"guest": 1.25, "nearest_neighbours": [{"element": "O", "count": 6, "mean_charge": -1.29, "in_the_perfect_crystal": -1.3}]}}}, "second_code": {"method": "Our DFT code repeated the stable states in r²SCAN as single points on VASP's structures and spins, with its own PAW files and its own energies of the elements. It then searched each for a lower electronic state, with the spin free and the atoms held. The structures, the band edges, any change in a larger supercell and any hydrogen-like estimate are taken from the first calculation, so those aren't checked.", "formation_energy_from_the_elements_in_mid_gap": {"VASP_eV": -0.63, "dft_eV": -0.74, "difference_as_percent": -18.1}, "search_by_charge": {"+2": "It found no state more than 0.05 eV lower."}}}, "HSE06": {"method": {"name": "HSE06 supercell at one k-point, with the atoms relaxed from where r²SCAN left them after a search in PBEsol, and corrected for its size, with r²SCAN's changes of energy in a larger supercell of 160 atoms", "program": "Our DFT code, after the semilocal runs in VASP 6.6.1, with our own scripts for the search, the relaxations and the size correction", "known_error": "As it's run here, against 9 measured levels of interstitials (all in Si or Ge), this method was 0.13 eV off on average, or 12% of the gap (28% at worst), where guessing mid-gap is 26% off. Any that it didn't find in the gap (2) count as at its edge. That missed our pass mark, since it lacked over a fifth of the levels. It gave no value for 1 more. The tests of the method as it's run here weren't blind: the calculation, and our rules for which values count, were refined after results on those cases had been seen, though nothing was fitted to them."}, "values": {"host_band_gap_eV": 2.61, "stable_charges": [2, 1, 0], "further_charges_may_be_stable": true, "transition_levels": [{"charges": "+2/+1", "rests_on": "a hydrogen-like model with r²SCAN's band mass", "above_valence_band_eV": 2.51, "below_conduction_band_eV": 0.1, "kind": "shallow donor"}, {"charges": "+1/0", "rests_on": "a hydrogen-like model with r²SCAN's band mass", "above_valence_band_eV": 2.58, "below_conduction_band_eV": 0.03, "kind": "shallow donor"}]}}, "DD-RSH-CAM": {"method": {"name": "DD-RSH-CAM supercell at one k-point, with the atoms relaxed from where r²SCAN left them after a search in PBEsol, and corrected for its size, with r²SCAN's changes of energy in a larger supercell of 160 atoms", "program": "Our DFT code, after the semilocal runs in VASP 6.6.1, with our own scripts for the search, the relaxations and the size correction", "known_error": "As it's run here, against 9 measured levels of interstitials (all in Si or Ge), this method was 0.23 eV off on average, or 20% of the gap (54% at worst), and mostly too high, where guessing mid-gap is 26% off. Any that it didn't find in the gap (2) count as at its edge. That missed our pass mark, since it lacked over a fifth of the levels. It gave no value for 1 more. The tests of the method as it's run here weren't blind: the calculation, and our rules for which values count, were refined after results on those cases had been seen, though nothing was fitted to them."}, "values": {"host_band_gap_eV": 3.68, "stable_charges": [2, 1, 0], "further_charges_may_be_stable": true, "transition_levels": [{"charges": "+2/+1", "rests_on": "a hydrogen-like model with r²SCAN's band mass", "above_valence_band_eV": 3.58, "below_conduction_band_eV": 0.1, "kind": "shallow donor"}, {"charges": "+1/0", "rests_on": "a hydrogen-like model with r²SCAN's band mass", "above_valence_band_eV": 3.65, "below_conduction_band_eV": 0.03, "kind": "shallow donor"}]}}}, "agreement": "The functionals r²SCAN, HSE06 and DD-RSH-CAM agree that this defect can turn positive (a donor level), and that it is stable at a charge of +2, +1 and 0. A level counts here however deep it is, and needn't dope the crystal. Further charges may be stable in each. Of the levels that can be compared, (+2/+1) differs most: r²SCAN, HSE06 and DD-RSH-CAM make it shallow by the same hydrogen-like model, and differ by 1% of the gap. These results aren't independent: the hybrids start from r²SCAN's structures and spins, or from each other's, and try no other charge, and r²SCAN takes HSE06's band edges.", "formation_energy_from_the_elements_in_mid_gap": {"about": "The guest comes from its element at 0 K, and any atom that it replaces returns to its own, so no compound limits their chemical potentials. The Fermi level is in the middle of HSE06's gap, and each method has its own lowest charge there. The elements have r²SCAN's structures and magnetic orders in each method, but for weak moments and moves worth under 0.05 eV, and any change that r²SCAN found in a larger supercell is added in each. Unless it's noted otherwise, the r²SCAN and rev-vdW-DF2 values are VASP's, shifted by our DFT code's difference from it on single points in r²SCAN. The HSE06 value comes from the same code and supercells as its levels, with no dispersion forces. The rev-vdW-DF2 value comes from single points in VASP on r²SCAN's structures and spins, at each charge within 0.5 eV of the lowest in r²SCAN. HSE06's and rev-vdW-DF2's formation energies haven't been checked against measurements.", "r²SCAN": {"program": "VASP, shifted towards our DFT code", "charge": 2, "energy_eV": -0.74}, "HSE06": {"program": "our DFT code", "charge": 2, "energy_eV": -0.55, "by_charge_with_fermi_level_at_valence_band_top_eV": {"+2": -3.15}}, "rev-vdW-DF2": {"program": "VASP, shifted towards our DFT code", "charge": 2, "energy_eV": -0.61}, "agreement": {"on_the_sign": "they agree", "spread_eV": 0.19, "spread_as_percent_of_the_mean_size": 30}}, "explaining_quantities": {"about": "These are for the first supercell, and the charges that came out stable, except those whose energy is only an estimate. Each functional relaxes from the last one's structure, and stops once it's predicted to gain under 8 meV more (16 in r²SCAN, after its first step), so distances may be a few hundredths of an Å off its own minimum, or still the last one's. One k-point can split bonds that should be equal, by as much as 6% for a soft centre in a narrow gap, and so a splitting of that size doesn't show a real distortion. A guest's move off its site may be false too. Orbitals are Kohn–Sham ones at the supercell's one k-point, which misses the band edges, and count from that functional's own valence-band top with no correction for the cell's charge, so they aren't transition levels. The nearest atoms needn't all be bonded.", "host_band_edges_on_r²SCAN's_structure_with_the_mean_potentials_aligned": {"r²SCAN": {"valence_band_top_eV": 0.0, "conduction_band_bottom_eV": 1.66}, "HSE06": {"valence_band_top_eV": -0.75, "conduction_band_bottom_eV": 1.85}}, "host_static_permittivity_in_r²SCAN_principal_values": [10.5, 10.5, 10.5], "r²SCAN": {"moments_and_shares": "within VASP's atomic spheres", "by_charge": {"+2": {"nearest_atoms_Å": {"O": [2.1, 2.11, 2.11, 2.28, 2.28, 2.28], "In": [2.6]}, "largest_move_of_a_host_atom_Å": 0.47, "the_cell's_moment_μB": 0, "highest_filled_orbital": {"eV": -0.13, "percent_on_the_guest": 0}, "lowest_empty_orbital": {"eV": 2.34, "percent_on_the_guest": 3}}}}, "HSE06": {"moments_and_shares": "Hirshfeld's and Voronoi's, in our DFT code", "by_charge": {"+2": {"nearest_atoms_Å": {"O": [2.1, 2.11, 2.11, 2.28, 2.28, 2.29], "In": [2.59]}, "largest_move_of_a_host_atom_Å": 0.46, "the_cell's_moment_μB": 0, "highest_filled_orbital": {"eV": -0.14, "percent_on_the_guest": 0}, "lowest_empty_orbital": {"eV": 3.28, "percent_on_the_guest": 2}}}}, "DD-RSH-CAM": {"moments_and_shares": "Hirshfeld's and Voronoi's, in our DFT code", "by_charge": {"+2": {"nearest_atoms_Å": {"O": [2.1, 2.11, 2.1, 2.28, 2.28, 2.29], "In": [2.59]}, "largest_move_of_a_host_atom_Å": 0.45, "the_cell's_moment_μB": 0, "highest_filled_orbital": {"eV": -0.14, "percent_on_the_guest": 0}, "lowest_empty_orbital": {"eV": 4.39, "percent_on_the_guest": 2}}}}}, "structure": {"host": {"relaxed_in": "r²SCAN", "relaxed_by": "our DFT code", "cell": {"a": 10.157}, "sites": [["In", "8a", 0, 0, 0], ["In", "24d", 0.2839, 0, 0.25], ["O", "48e", 0.0954, 0.1401, 0.6322]], "starting_structure": "a measured one from the Crystallography Open Database"}, "defect_in_r²SCAN": {"supercell_vectors_Å": [[0.0, 0.0, -10.157], [0.0, 10.157, 0.0], [10.157, 0.0, 0.0]], "the_16_nearest_atoms_from_the_guest_by_charge_Å": {"+2": [["O", -2.1, 0.13, 0.08], ["O", 0.09, -2.1, 0.12], ["O", 0.13, 0.09, -2.1], ["O", 0.11, -0.23, 2.26], ["O", -0.23, 2.27, 0.1], ["O", 2.27, 0.1, -0.23], ["In", -1.5, -1.5, -1.5], ["In", -1.36, 1.44, 1.77], ["In", 1.77, -1.37, 1.43], ["In", 1.44, 1.77, -1.37], ["O", -2.71, -2.63, -0.24], ["O", -2.63, -0.24, -2.71], ["O", -0.24, -2.71, -2.64], ["O", 0.17, 2.51, 2.89], ["O", 2.52, 2.89, 0.17], ["O", 2.89, 0.17, 2.51]]}}}, "notes": {"on all the methods": ["Charges from +2 to 0 were calculated, in a supercell of 80 atoms whose images lie 10.2 Å apart. There, at one mean-value k-point, away from Γ, VASP relaxed 20 defect structures with PBEsol, and then, with r²SCAN, the best at each charge that the defect held. A relaxation stops, often at its first step in the second functional, once it is predicted to gain under 4 meV more in the first or 8 meV in the second (16 after its first step), and that gain is counted. One that runs out of steps may have up to 50 meV left. The size correction (after Kumagai and Oba) uses a static permittivity of 10.5. Of the structures in PBEsol, 12 began from random places, at a charge of +2. Where PBEsol left other forms near the best there, the lowest few were relaxed in r²SCAN too. That stage found no clearly lower state that is counted.", "No run was made at a negative charge, since the search stops where PBEsol shows no level of the defect's own for more electrons, so such a state isn't ruled out.", "Only its likeliest places and some random ones were calculated, so a lower one may have been missed.", "A guest that takes a host atom's site, and leaves that atom between the others, can count as this defect too, but the search often misses such forms. The values aren't compared with those of the two as separate defects, which may cost less.", "Only the nearest neighbours are listed, so longer bonds may be left out.", "Every value leaves out spin–orbit coupling, which in r²SCAN hardly changes the host's gap.", "The host was relaxed with its symmetry kept. On a coarser k-mesh that both codes took, VASP's gap with the supercell's PAW files differs from our DFT code's in HSE06 by +0.003 eV (+0.1%), and in DD-RSH-CAM by −0.003 eV (−0.1%).", "DD-RSH-CAM's share of exact exchange comes from the electronic permittivity in r²SCAN, and wasn't made self-consistent. Fitted to the screening in the random-phase approximation on r²SCAN's bands, its inverse range is 1.40 Å⁻¹.", "The search can still miss a lower structure. In 91 settled defects of a random sample, twelve further random starting structures at each charge that they held lowered the least energy at some Fermi level by over 0.1 eV in 11, in r²SCAN's first supercell. The median of those falls was 0.4 eV (17% of the gap), and the largest 1.9 eV. Counting unstable charges too, 27 of 424 states fell by over 0.1 eV. This record's values include no such further random structures.", "To scale any error here, 0.1 eV is 3.8% of this crystal's gap in HSE06. The tests and other runs of ours that the methods' notes cite mostly used earlier builds of the programs."], "on r²SCAN": ["Aligned by the mean electrostatic potential, HSE06's valence-band top lies 0.75 eV below r²SCAN's, and its conduction-band bottom 0.19 eV above r²SCAN's, whose gap is 1.66 eV with the supercell's settings. Unless it is said below, a deep level stays put while those edges move, so its depth changes by that edge's shift.", "With r²SCAN, VASP also relaxed the states that are stable or nearly so in a larger supercell, of 160 atoms whose images lie 14.4 Å apart, and corrected them likewise. That changed their energies by −0.10 eV at +2. The results include those changes, while the structures are the first cell's. Any other charge takes the change of the nearest one that was repeated. Counting from the valence-band top, the first cell alone gave (+2/+1) shallow, about 0.1 eV from the conduction-band bottom by a hydrogen-like model; (+1/0) shallow, about 0.026 eV from the conduction-band bottom by a hydrogen-like model. A still larger cell might move the formation energy by up to as much again, either way.", "The level (+2/+1) is shallow: no deeper state of its electron was found by a search that began in PBEsol, and a hydrogen-like model with a calculated band mass of 0.21 free-electron masses binds it by roughly 0.1 eV. The level (+1/0) is shallow: no deeper state of its electron was found by a search that began in PBEsol, and a hydrogen-like model with a calculated band mass of 0.21 free-electron masses binds it by roughly 0.026 eV.", "At a charge of +2, it has 6 O at 2.10 to 2.28 Å.", "From its element at 0 K, whatever else that would form, it costs 0.21 eV less.", "O₂ is taken as no richer than at 1000 K and 1 bar, and all else is at 0 K. With the Fermi level less than 1.57 eV above the valence-band top its energy is below zero, so it would form until it had pushed the Fermi level back.", "HSE06 often makes so wide a gap too narrow, by a few tenths of an eV or, in the widest, by over 2 eV, so levels may lie further from one edge or both than is given, and one just inside the true gap may be missed. The edges' error also passes into the formation energies of charged states, and of those with a shallow or localised carrier.", "The chemical potentials rest on energies at 0 K in r²SCAN, by our DFT code, of the elements, the host and any competing phases, each relaxed within its symmetry and searched for lower magnetic states in small cells. Those phases were picked from lists of known and predicted crystals by earlier calculations and learned potentials' estimates, so one may have been missed. Unmeasured cells that seem to be only the host with a little of the guest weren't counted.", "The potentials depend on a compound of which our lists have no measured structure. If it isn't really so stable, the defect would usually cost less."], "on HSE06": ["Our DFT code then relaxed the perfect cell and two of the defect's structures in HSE06, on the same lattice. The perfect cell's atoms hardly moved. The valence-band top and the gap of 2.61 eV are HSE06's by our DFT code for the crystal's own cell, whose atoms were relaxed likewise, but on a k-mesh and with its symmetry kept. That hardly changed the gap.", "At each structure's end our DFT code searched for a lower electronic state, with the net spin free. The atoms were held in that search, so it can miss a state that is lower only once they have moved. For the states that count it found none more than 0.03 eV lower.", "With r²SCAN, VASP also relaxed the states that are stable or nearly so in a larger supercell, of 160 atoms whose images lie 14.4 Å apart, and corrected them likewise. That changed their energies by −0.10 eV at +2. HSE06 wasn't run in that cell, and its energies at those charges are given the same changes. Any other charge takes the change of the nearest one that was repeated.", "As the Fermi level rises through the gap, the defect's charge goes from +2 to +1, then 0. (+2/+1) is shallow: no deeper state of its electron was found, and a hydrogen-like model with a calculated band mass of 0.21 free-electron masses binds it by roughly 0.1 eV. (+1/0) is shallow: no deeper state of its electron was found, and a hydrogen-like model with a calculated band mass of 0.21 free-electron masses binds it by roughly 0.026 eV. No negative state was found to be stable in the gap.", "Counting from the valence-band top, the study from r²SCAN's energies, in the same gap, has (+2/+1) shallow, about 0.1 eV from the conduction-band bottom by a hydrogen-like model; (+1/0) shallow, about 0.026 eV from the conduction-band bottom by a hydrogen-like model.", "At a charge of +2, it has 6 O at 2.10 to 2.29 Å.", "In HSE06 some of the charge is in a band at a charge of +1, so that state is left out.", "The defect's own relaxation in HSE06 gained 0.01 eV at +2.", "These further numbers aren't settled. A state at a charge of +1 isn't counted, since some of the charge is in a band. If it is counted, then by HSE06's own states, at +2 and +1, (+2/+1) lies 0.17 eV inside the conduction band. The energy of so spread an electron depends on the cell. At its one k-point, the perfect crystal's lowest empty level lies 0.93 eV above the conduction-band bottom, and the electron gains up to 0.12 eV by exchange with itself.", "A shallow level's depth isn't the hybrid's own, since the model takes the mass and permittivity that the study in r²SCAN used. HSE06 often makes so wide a gap too narrow, by a few tenths of an eV or, in the widest, by over 2 eV, so levels may lie further from one edge or both than is given, and one just inside the true gap may be missed."], "on DD-RSH-CAM": ["Our DFT code then relaxed the perfect cell and two of the defect's structures in DD-RSH-CAM, on the same lattice. The perfect cell's atoms moved by up to 0.01 Å, which gained 0.03 eV, and the defect's structures were given the same moves beforehand. The valence-band top and the gap of 3.68 eV are DD-RSH-CAM's by our DFT code for the crystal's own cell, whose atoms were relaxed likewise, but on a k-mesh and with its symmetry kept. That hardly changed the gap. DD-RSH-CAM's share of exact exchange falls from 100% at short range to 23% at long range, which is the inverse of the crystal's electronic permittivity, and is half way between at 0.3 Å.", "At each structure's end our DFT code searched for a lower electronic state, with the net spin free. The atoms were held in that search, so it can miss a state that is lower only once they have moved. For the states that count it found none more than 0.03 eV lower.", "With r²SCAN, VASP also relaxed the states that are stable or nearly so in a larger supercell, of 160 atoms whose images lie 14.4 Å apart, and corrected them likewise. That changed their energies by −0.10 eV at +2. DD-RSH-CAM wasn't run in that cell, and its energies at those charges are given the same changes. Any other charge takes the change of the nearest one that was repeated.", "As the Fermi level rises through the gap, the defect's charge goes from +2 to +1, then 0. (+2/+1) is shallow: no deeper state of its electron was found, and a hydrogen-like model with a calculated band mass of 0.21 free-electron masses binds it by roughly 0.1 eV. (+1/0) is shallow: no deeper state of its electron was found, and a hydrogen-like model with a calculated band mass of 0.21 free-electron masses binds it by roughly 0.026 eV. No negative state was found to be stable in the gap.", "Counting from the valence-band top, the study from r²SCAN's energies, in HSE06's gap of 2.6 eV, has (+2/+1) shallow, about 0.1 eV from the conduction-band bottom by a hydrogen-like model; (+1/0) shallow, about 0.026 eV from the conduction-band bottom by a hydrogen-like model.", "At a charge of +2, it has 6 O at 2.10 to 2.29 Å.", "In DD-RSH-CAM some of the charge is in a band at a charge of +1, so that state is left out.", "The defect's own relaxation in DD-RSH-CAM gained 0.03 eV at +2.", "These further numbers aren't settled. A state at a charge of +1 isn't counted, since some of the charge is in a band. If it is counted, then by DD-RSH-CAM's own states, at +2 and +1, (+2/+1) lies 0.07 eV below the conduction-band bottom. The energy of so spread an electron depends on the cell. At its one k-point, the perfect crystal's lowest empty level lies 0.96 eV above the conduction-band bottom, and the electron gains up to 0.41 eV by exchange with itself.", "A shallow level's depth isn't the hybrid's own, since the model takes the mass and permittivity that the study in r²SCAN used. In our tests on oxides of Zn, Cd or main-group metals, DD-RSH-CAM's gap was usually wider than the measured one, in nine of them by 0.7 eV on average. So this gap may be too wide, and levels may lie nearer one edge or both than is given."]}, "run_times": ["HSE06 single point, with a search for lower states, in our DFT code (80 atoms): 14 s on one H100.", "HSE06 relaxation, with a search for lower states, in our DFT code, 2 runs (80 to 81 atoms): 13 to 21 s each on one H200.", "HSE06 band edges of the host in our DFT code (40 atoms): 54 s on 16 vCPUs (AMD EPYC).", "HSE06 relaxation of the host's own cell in our DFT code (40 atoms): 105 s on 8 vCPUs (AMD EPYC).", "HSE06 band edges of the host in our DFT code (40 atoms): 225 s on 8 vCPUs (Intel Xeon).", "HSE06 relaxation, with a search for lower states, in our DFT code (81 atoms): 17 s on one H100.", "DD-RSH-CAM single point, with a search for lower states, in our DFT code (80 atoms): 454 s on 8 vCPUs (AMD EPYC).", "DD-RSH-CAM relaxation, with a search for lower states, in our DFT code (80 atoms): 398 s on 8 vCPUs (AMD EPYC).", "DD-RSH-CAM band edges of the host in our DFT code (40 atoms): 102 s on 16 vCPUs (AMD EPYC).", "DD-RSH-CAM relaxation of the host's own cell in our DFT code (40 atoms): 226 s on 8 vCPUs (Intel Xeon).", "DD-RSH-CAM band edges of the host in our DFT code (40 atoms): 318 s on 8 vCPUs (AMD EPYC).", "DD-RSH-CAM relaxation, with a search for lower states, in our DFT code, 2 runs (81 atoms): 23 to 34 s each on one H200.", "HSE06 single point of a reference in our DFT code (2 atoms): 28 s on 8 vCPUs (AMD EPYC).", "r²SCAN single point, with a search for lower states, in our DFT code, 2 runs (80 to 81 atoms): 41 to 42 s each on 8 vCPUs (AMD EPYC).", "r²SCAN single point of a reference in our DFT code (2 atoms): 6 s on 8 vCPUs (AMD EPYC)."]}